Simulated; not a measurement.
{"formula": "BaNd2CuO5", "space_group": "P4/mbm", "property": "relaxed structure and ground state", "method": {"name": "r²SCAN+D4", "program": "our DFT code", "in_general": "The crystal is relaxed with density functional theory in our DFT code, a plane-wave PAW code, using r²SCAN+D4, with spin. That is r²SCAN, a meta-GGA functional, with the D4 correction for dispersion forces. DFT starts from a learned potential's guess (PET-MAD or PET-OMat) where that lies near the starting structure, and from the starting structure too where the guess goes far. A few collinear magnetic orders are tried wherever a moment survives, and the relaxation keeps the starting symmetry unless such an order lowers it. All this is at 0 K, for perfectly ordered crystals, without zero-point energy, spin–orbit coupling or a Hubbard U. D4 adds an attraction between pairs of atoms, whose strength goes by their elements, their numbers of neighbours and their estimated charges, and a term for triples. For many elements the pairs' strength can change abruptly with the number of neighbours, which put steps of up to 40 meV per atom in the energies of their measured crystals as we scaled the cells. Such steps turned up with Be, Na, Mg, K, Ca, Cr, Mn, Fe, Co, Ni, Rb, Sr, Tc, Ru, Pd, In, Sn, Cs, Ba, Eu, Re, Os, Tl and Pb, though seldom with some of them. Smaller ones, of up to about 7 meV per atom, also turned up with some of the other elements, most often Mo and W.", "caveats": ["Holding 4f in the core leaves false steps in formation energy. Beyond La's own error against measurement, our sesquioxides in plain r²SCAN are bound too weakly by 0.4 eV for each Pr, 0.25 for Nd and 0.1 for Sm, and too strongly by up to 0.1 for Tb to Er and 0.2 for Tm.", "The steps are smaller in alloys. The energy above competing phases mostly cancels these steps. A frozen 4f shell overstates the lanthanides' contraction. In our r²SCAN tests against measured cells, insulators' volumes were typically 2% too large with Pr or Nd and 1 to 2% too small with Dy to Tm, against 0.5% too large with Y, La or Lu.", "Our PAW files hold the 4f electrons of Nd in the core, as those of a trivalent ion, so its 4f moments and levels are left out unless a method treats that shell by name."]}, "notes": ["Nd is calculated as trivalent, with its 4f electrons held in the core, so their moment and levels are left out. Its PAW file is pslibrary's, regenerated by Quantum ESPRESSO 7.5's atomic code with an added f projector that was set by agreement with VASP.", "Holding 4f in the core leaves false steps in formation energy. Beyond La's own error against measurement, our sesquioxides in plain r²SCAN are bound too weakly by 0.4 eV for each Pr, 0.25 for Nd and 0.1 for Sm, and too strongly by up to 0.1 for Tb to Er and 0.2 for Tm. Gd's and Lu's, with 4f in the valence, are 0.15 and 0.2 too weak on that scale. The steps are smaller in alloys. The energy above competing phases mostly cancels these steps. A frozen 4f shell overstates the lanthanides' contraction. In our r²SCAN tests against measured cells, insulators' volumes were typically 2% too large with Pr or Nd and 1 to 2% too small with Dy to Tm, against 0.5% too large with Y, La or Lu.", "The dispersion term of r²SCAN+D4 can change abruptly with an atom's number of neighbours. As we scaled measured crystals' cells, this put steps of up to 10 meV per atom in the energies of some with Ba. We didn't check this crystal or its elements' references for such a step. One could make its cell and energy wrong."], "structure": {"cell": {"a": 6.704, "c": 5.811}, "sites": [["Ba", "2a", 0, 0, 0], ["Nd", "4h", 0.1722, 0.6722, 0.5], ["Cu", "2d", 0, 0.5, 0], ["O", "2b", 0, 0, 0.5], ["O", "8k", 0.361, 0.861, 0.2411]], "relaxed_in": "r²SCAN+D4", "starting_structure": "a measured one from the Crystallography Open Database", "before_relaxation": {"space_group": "P4/mbm", "cell": {"a": 6.703, "c": 5.819}, "sites": [["Ba", "2a", 0, 0, 0], ["Nd", "4h", 0.1739, 0.6739, 0.5], ["Cu", "2d", 0, 0.5, 0], ["O", "2b", 0, 0, 0.5], ["O", "8k", 0.362, 0.862, 0.237]]}}, "values": {"volume_Å3_per_atom": 14.51, "density_g_per_cm3": 7.24, "formation_energy_eV_per_atom": -2.907, "band_gap_eV": 1.55, "least_direct_gap_eV": 2.5, "magnetic_order_without_4f_moments": "ferromagnetic", "net_spin_moment_without_4f_moments_μB_per_formula_unit": 1.0, "largest_atomic_spin_moment_without_4f_moments_μB": 0.61}, "measured": ["Measured at an unlisted temperature: a = 6.703 Å and c = 5.819 Å (Monatshefte für Chemie 117, 465, 1986; COD 2002119). The relaxed volume is 0.1% smaller. In the measured cell, the relaxed fractional coordinates put every atom within 0.03 Å of its measured place."], "notes_on_the_results": {"notes": ["Relaxed BaNd₂CuO₅: space group P4/mbm, 18 atoms in the primitive cell, 14.51 Å³ per atom, 7.24 g/cm³", "Neighbours: Ba has 10 O (2 at 2.91 and 8 at 2.95 Å). Nd has 8 O (2 at 2.34, 2 at 2.48 and 4 at 2.58 Å). Cu has 4 O at 1.92 Å [CuO₄ square, angles 86 to 94°]. O1 has 4 Nd at 2.48 Å and 2 Ba at 2.91 Å. O2 has 1 Cu at 1.92 Å, 3 Nd (1 at 2.34 and 2 at 2.58 Å) and 2 Ba at 2.95 Å. The shortest Nd–Nd distance is 3.26 Å, Nd–Cu 3.33 Å, Ba–Cu 3.35 Å and Ba–Nd 3.82 Å.", "Formation energy: −2.907 eV per atom, from bcc Ba (space group Im-3m), double hcp Nd (space group P6_3/mmc), fcc Cu (space group Fm-3m) and O₂ molecules.", "Magnetism: undecided, since the lowest states are too close to rank with confidence. One has opposed spins and no net moment, and the results here are for another, which is ferromagnetic, with a net moment of 1.00 μB per formula unit (μ₀M = 0.089 T). The moments within atomic spheres, whose radii are about 0.4 of each atom's shortest bond and so grow with it, are Cu 0.61, O2 0.10 μB. Nd's 4f moment is left out, since its 4f electrons are held in the core.", "No state is clearly lower than this one, of those found from nine collinear starts. On the structure relaxed from parallel spins, rougher runs with fewer k-points give the states these energies in meV per Cu, by the share of Cu–Cu pairs that are opposed: all at 4.74 Å, all at 5.81 Å and none at 6.70 Å, −0.1; parallel, 0; half at 4.74 Å, all at 5.81 Å and all at 6.70 Å, +0.4; half at 4.74 Å, none at 5.81 Å and half at 6.70 Å, +0.5. With the full k-points, and relaxed only where that promised a gain, the best other state lies 0.1 meV per Cu lower. That is within these runs' error, and here parallel spins are shown. The gap depends on the order: in r²SCAN+D4 and on the same k-points, the other state, with opposed spins and no net moment, has a gap that is 0.13 eV wider. The list leaves out further states, from +0.6 up.", "Band gap (r²SCAN+D4): 1.55 eV, from the top of the valence bands at M in the majority spin to the bottom of the conduction bands at a point near k = (0.3, 0.27, 0.5) in the other. The least direct gap within one spin is 2.50 eV, at a point near k = (0.22, 0.22, 0.31). Here k is in the reciprocal axes of the conventional cell."]}, "run_times": {"this_calculation": ["The learned potential PET-OMat, first guess at the structure, which DFT may not use (18 atoms): 7 s on 4 vCPUs (AMD EPYC).", "Our DFT code, r²SCAN+D4 single point, 12 runs: from 9 s (18 atoms, 36 k-points, spin-polarised, light settings) to 40 s (36 atoms, 16 k-points, spin-polarised, light settings) on 4 vCPUs, summing to 4.6 min.", "Our DFT code, r²SCAN+D4 single point (36 atoms, 72 k-points, spin-polarised): 21 s on 16 vCPUs (AMD EPYC).", "Our DFT code, r²SCAN+D4 relaxation (18 atoms, 36 k-points, spin-polarised, 5 steps): 9 s on 16 vCPUs (AMD EPYC).", "Our DFT code, r²SCAN+D4 single point with band energies, 4 runs (18 atoms, 144 k-points, spin-polarised): from 10 s (bands at 10 k-points) to 33 s (bands at 44 k-points) on 16 vCPUs, summing to 83 s.", "Together these used 49 vCPU-minutes."]}}